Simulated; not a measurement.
{"formula": "Cu4SBr3", "space_group": "Pmn2_1", "property": "electric field gradients and quadrupole couplings", "method": {"name": "r²SCAN", "program": "dft", "known_error": "In our tests on 74 crystals, 83 quadrupole couplings of various elements lay typically 10% from the measured ones, and within 25% four times in five, though small ones can be far off."}, "notes": ["The gradients are for atoms at rest. Vzz is the tensor's principal value of largest size. A coupling is the size of eQVzz/h, for the isotope's tabulated quadrupole moment Q (Stone, IAEA, INDC(NDS)-0833, 2021). A site's number counts its element's sites in the structure's order.", "The remaining notes are on the crystal's structure and ground state.", "r²SCAN binds monovalent Cu in halides too weakly against divalent Cu and the metal, by 0.3 to 0.5 eV for each Cu atom in our tests against measurement. So it makes the real CuCl, CuBr and CuI unstable, and halides with less Cu too stable."], "caution": "Some of these results are doubtful; see the notes after them.", "values": {"sites": {"Cu1": {"Vzz_1e21_V_per_m2": -1.79, "asymmetry": 0.23, "Vzz_axis": "towards a neighbouring S", "isotope": "63Cu", "quadrupole_coupling_size_MHz": 9.54, "highest_NQR_line_MHz": 4.81}, "Cu2": {"Vzz_1e21_V_per_m2": -2.75, "asymmetry": 0.55, "Vzz_axis": "along c (towards a neighbouring S)", "isotope": "63Cu", "quadrupole_coupling_size_MHz": 14.6, "highest_NQR_line_MHz": 7.69}, "Cu3": {"Vzz_1e21_V_per_m2": -1.93, "asymmetry": 0.82, "Vzz_axis": "towards a neighbouring S", "isotope": "63Cu", "quadrupole_coupling_size_MHz": 10.3, "highest_NQR_line_MHz": 5.69}, "S": {"Vzz_1e21_V_per_m2": -0.73, "asymmetry": 0.01, "isotope": "33S", "quadrupole_coupling_size_MHz": 1.23, "highest_NQR_line_MHz": 0.615}, "Br1": {"Vzz_1e21_V_per_m2": -2.89, "asymmetry": 0.0, "isotope": "79Br", "quadrupole_coupling_size_MHz": 21.6, "highest_NQR_line_MHz": 10.8}, "Br2": {"Vzz_1e21_V_per_m2": -2.62, "asymmetry": 0.34, "isotope": "79Br", "quadrupole_coupling_size_MHz": 19.6, "highest_NQR_line_MHz": 9.97}}}, "structure": {"cell": {"a": 7.794, "b": 6.771, "c": 6.499}, "sites": [["Cu", "2a", 0, 0.1358, 0], ["Cu", "2a", 0, 0.8379, 0.4491], ["Cu", "4b", 0.2251, 0.6833, 0.9934], ["S", "2a", 0, 0.8332, 0.1152], ["Br", "2a", 0, 0.1676, 0.6174], ["Br", "4b", 0.2492, 0.6646, 0.6145]], "relaxed_in": "r²SCAN", "starting_structure": "a calculated one from the Alexandria database"}, "ground_state": {"method": "r²SCAN", "program": "dft", "energy_above_hull_meV_per_atom": 35, "magnetic_order": "none"}, "notes_on_the_results": {"notes": ["By Löwdin's projections, Cu1's d orbitals hold 9.79 electrons, and dxy + dx²−y² − (dxz + dyz)/2 − dz² is +0.09, with z along the axis of Vzz; Cu2's d orbitals hold 9.79 electrons, and dxy + dx²−y² − (dxz + dyz)/2 − dz² is +0.08, with z along the axis of Vzz; Cu3's d orbitals hold 9.78 electrons, and dxy + dx²−y² − (dxz + dyz)/2 − dz² is +0.09, with z along the axis of Vzz. These counts move charge from anions to cations, so they compare only between sites with like neighbours, and to about 0.03 electron. A positive imbalance makes Vzz more positive, but uneven p orbitals, which aren't counted, often outweigh it.", "At S, Br1 and Br2, a coarser mesh of k-points may change the gradient by up to a quarter, or by 0.04 × 10²¹ V/m² where it is small.", "Where the asymmetry is near 1, Vzz's sign and axis say little."]}, "run_times": {"this_property": ["r²SCAN single point with electric field gradients, 2 runs (16 atoms): 47 s (256 k-points) and 94 s (560 k-points) on 16 vCPUs (Intel Xeon).", "r²SCAN single point (16 atoms, 256 k-points): 65 s on 16 vCPUs (Intel Xeon).", "Together these used 55 vCPU-minutes."]}}